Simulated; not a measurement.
{"formula": "CdTeBr6", "space_group": "C2/m", "property": "spin–orbit splittings at the band edges", "method": {"name": "r²SCAN with spin–orbit coupling", "program": "dft", "known_error": "In our tests on 11 semiconductors with no atom heavier than tellurium, r²SCAN's split-off energies were typically 5% under the measured ones (in Carrier and Wei, arXiv:cond-mat/0403409), while its gaps are usually too narrow, and its spin splittings have had only one test against measurement (Sakano et al., arXiv:1205.3005)."}, "notes": ["The bands, and so the gap, were made self-consistent with spin–orbit coupling, with no atom moved.", "The crystal has an inversion, which with time reversal keeps every level twofold, so no band's spins are split.", "Coordinates of k are in the reciprocal axes of the conventional cell.", "The remaining notes are on the crystal's structure and ground state.", "The gap of a halide in r²SCAN+rVV10 is typically 25 to 35% too narrow, by our tests.", "With spin–orbit coupling a gap in r²SCAN+rVV10 is usually too narrow, so it needn't be nearer the real one than the gap without."], "values": {"r²SCAN_gap_without_the_coupling_eV": 2.25, "r²SCAN_gap_with_the_coupling_eV": 2.06, "valence_top_at": "near k = (0.25, 0.17, 0.21)", "conduction_bottom_at": "near k = (0.28, 1, −0.25)", "valence_spin_splitting_meV": 0, "valence_spin_splitting_coefficient_α_eV_Å": 0, "conduction_spin_splitting_meV": 0, "conduction_spin_splitting_coefficient_α_eV_Å": 0}, "structure": {"cell": {"a": 6.784, "b": 11.548, "c": 6.768, "beta": 109.67}, "sites": [["Cd", "2a", 0, 0, 0], ["Te", "2d", 0, 0.5, 0.5], ["Br", "4i", 0.2566, 0, 0.7411], ["Br", "8j", 0.2511, 0.1663, 0.2482]], "relaxed_in": "r²SCAN+rVV10", "starting_structure": "a calculated one from the Alexandria database"}, "ground_state": {"method": "r²SCAN+rVV10", "program": "dft", "energy_above_hull_meV_per_atom": 67, "magnetic_order": "none"}, "notes_on_the_results": {"notes": ["Without the coupling, neither edge is a threefold level that lies clear of the other bands, so no split-off energy is given."]}, "run_times": {"this_property": ["r²SCAN single point, 2 runs (8 atoms): 7 s (32 k-points) and 16 s (180 k-points) on 4 vCPUs (Intel Xeon).", "r²SCAN single point with band energies, 4 runs (8 atoms, 32 k-points): from 10 s (bands at 17 k-points) to 23 s (bands at 85 k-points) on 4 vCPUs (Intel Xeon), summing to 68 s.", "r²SCAN+SOC single point with band energies (8 atoms, 32 k-points, with a search for the band edges over many further k-points): 11 s on 16 vCPUs (Intel Xeon).", "Together these used 9.0 vCPU-minutes."]}}